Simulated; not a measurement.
{"formula": "SrAg2TiF8", "space_group": "P2/m", "property": "band gap", "method": {"name": "HSE06, without phonons or spin–orbit coupling, but for the values that name the coupling", "program": "dft", "known_error": "In our tests on nine compounds of Cu with an early transition metal, HSE06 was usually too wide, by 0.3 eV on average, and in two such oxides of Ag it was within 0.25."}, "notes": ["Coordinates of k are in the reciprocal axes of the conventional cell."], "values": {"band_gap_eV": 3.45, "gap_type": "indirect", "valence_top_at": "zone-boundary point k = (0.5, 0, 0)", "conduction_bottom_at": "zone-boundary point k = (0.5, 0, −0.5)", "least_direct_gap_eV": 3.55, "least_direct_gap_at": "zone-boundary point k = (0.5, 0, 0)", "band_gap_with_spin_orbit_eV": 3.4}, "structure": {"cell": {"a": 4.372, "b": 7.307, "c": 5.617, "beta": 95.18}, "sites": [["Ag", "2i", 0, 0.2542, 0], ["Sr", "1g", 0.5, 0, 0.5], ["Ti", "1h", 0.5, 0.5, 0.5], ["F", "2m", 0.0106, 0, 0.2595], ["F", "2n", 0.141, 0.5, 0.2956], ["F", "4o", 0.3763, 0.3069, 0.6942]], "relaxed_in": "r²SCAN", "starting_structure": "a calculated one from the Alexandria database"}, "ground_state": {"method": "r²SCAN", "program": "dft", "energy_above_hull_meV_per_atom": 64, "band_gap_eV": 1.92, "magnetic_order": "none"}, "notes_on_the_results": {"notes": ["The gap with spin–orbit coupling is HSE06's, less the 0.05 eV that the coupling takes from the gap in r²SCAN on this structure."]}, "run_times": {"this_property": ["HSE06 single point with band energies (12 atoms, 48 k-points, bands at 5 k-points): 13 s on 16 vCPUs (AMD EPYC).", "r²SCAN+SOC single point with band energies (12 atoms, 48 k-points, with a search for the band edges over many further k-points): 10 s on 16 vCPUs (AMD EPYC).", "Together these used 6.1 vCPU-minutes.", "Of these, the runs added for a study of the band edges with spin–orbit coupling (methods run: r²SCAN+SOC) used 2.7 vCPU-minutes.", "A calculation may also rest on runs that weren't added for it."]}}